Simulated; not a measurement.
{"formula": "C15H18N4O2", "space_group": "P-1", "property": "orbital make-up of the electronic states", "method": {"name": "r²SCAN+rVV10, with Löwdin's projections of the states", "program": "our DFT code", "known_error": "In our tests on 61 crystals, our DFT code and VASP agreed within 0.05 eV on a centre and 1 point on a share nine times in ten, but another choice of orbitals often changes a share by 10 to 60% of itself, and typically moves a centre by 0.1 eV, or by 0.3 for an early metal's d and 0.7 for a metal's p."}, "notes": ["Our DFT code projects the states on free atoms' orbitals, made orthogonal by Löwdin's method, and our own script averages over energy, so counts and shares are approximate.", "A shell's centre is the mean energy of the middle 80% of its filled states, over all its element's atoms, and its marks are the means around their 10% and 90% points. Its count includes its share of the bonds, so a formally empty shell has one too.", "What a shell has below the lowest energy that is counted, as in the 2s bands of N, O and F, is left out, so its count can be short.", "Energies are from the valence-band top, and states are counted down to −12 eV. A shell may have gaps between its marks, so its centre is a mean and needn't be a level. Weight in a distant band can pull a mark far out, and the centre too.", "The shares of the highest filled and the lowest empty state are means over any states that are degenerate with them. Those within 0.3 eV can differ, since a flatter band nearby can outweigh that state.", "The rest of the states lies in shells that aren't named, such as most elements' outer s, or in no orbital, as between the atoms.", "The remaining notes are on the crystal's structure and ground state.", "In a crystal of molecules, the gap in r²SCAN+rVV10 was typically 35 to 45% narrower than by G₀W₀ in our tests."], "structure": {"cell": {"a": 8.602, "b": 9.515, "c": 10.231, "alpha": 105.4, "beta": 104.39, "gamma": 113.3}, "sites": [["C", "2i", 0.0067, 0.2563, 0.3647], ["C", "2i", 0.0015, 0.89, 0.6015], ["C", "2i", 0.006, 0.0511, 0.8442], ["C", "2i", 0.0517, 0.5277, 0.2935], ["C", "2i", 0.1012, 0.8838, 0.1194], ["C", "2i", 0.1099, 0.6259, 0.791], ["C", "2i", 0.1356, 0.7631, 0.7544], ["C", "2i", 0.164, 0.4125, 0.4487], ["C", "2i", 0.1898, 0.5509, 0.4158], ["C", "2i", 0.2085, 0.9941, 0.3569], ["C", "2i", 0.2575, 0.6434, 0.92], ["C", "2i", 0.3642, 0.7151, 0.5062], ["C", "2i", 0.3552, 0.4318, 0.836], ["C", "2i", 0.4033, 0.4225, 0.195], ["C", "2i", 0.4677, 0.3168, 0.1457], ["H", "2i", 0.0705, 0.6322, 0.2625], ["H", "2i", 0.0893, 0.1551, 0.5136], ["H", "2i", 0.0888, 0.8181, 0.0104], ["H", "2i", 0.1226, 0.0477, 0.9097], ["H", "2i", 0.1411, 0.9774, 0.6193], ["H", "2i", 0.1961, 0.5665, 0.9751], ["H", "2i", 0.2722, 0.4254, 0.5411], ["H", "2i", 0.2462, 0.3331, 0.8457], ["H", "2i", 0.2898, 0.0376, 0.4732], ["H", "2i", 0.2847, 0.3953, 0.2229], ["H", "2i", 0.3766, 0.7693, 0.6192], ["H", "2i", 0.3439, 0.7729, 1.0009], ["H", "2i", 0.3374, 0.9843, 0.7893], ["H", "2i", 0.3717, 0.8055, 0.4579], ["H", "2i", 0.4214, 0.1865, 0.1236], ["H", "2i", 0.4843, 0.6984, 0.5142], ["H", "2i", 0.5261, 0.7758, 0.2513], ["H", "2i", 0.5635, 0.1051, 0.7322], ["O", "2i", 0.2941, 0.9104, 0.8413], ["O", "2i", 0.4451, 0.1053, 0.7188], ["N", "2i", 0.0639, 0.0184, 0.3077], ["N", "2i", 0.2351, 0.9129, 0.2456], ["N", "2i", 0.3791, 0.5883, 0.8739], ["N", "2i", 0.4848, 0.4204, 0.7939]], "relaxed_in": "r²SCAN+rVV10", "starting_structure": "a measured one from the Crystallography Open Database"}, "values": {"filled_shells": {"C 2p": {"electrons_per_atom": 2.8, "centre_eV": -5.01, "lower_mark_eV": -9.4, "upper_mark_eV": -0.8}, "H 1s": {"electrons_per_atom": 0.6, "centre_eV": -6.09, "lower_mark_eV": -9.6, "upper_mark_eV": -3.4}, "O 2p": {"electrons_per_atom": 4.8, "centre_eV": -4.25, "lower_mark_eV": -8.3, "upper_mark_eV": -1.6}, "N 2p": {"electrons_per_atom": 3.3, "centre_eV": -4.69, "lower_mark_eV": -9.9, "upper_mark_eV": -1.7}}, "shares_within_0.3_eV_of_the_valence_band_top_percent": {"C 2p": 73, "O 2p": 20, "H 1s": 4, "N 2p": 2, "the rest": 2}, "shares_within_0.3_eV_of_the_conduction_band_bottom_percent": {"C 2p": 82, "N 2p": 5, "H 1s": 4, "the rest": 9}, "shares_of_the_highest_filled_state_percent": {"C 2p": 72, "O 2p": 22, "H 1s": 3, "N 2p": 2, "the rest": 1}, "shares_of_the_lowest_empty_state_percent": {"C 2p": 81, "N 2p": 5, "H 1s": 3, "the rest": 11}}, "ground_state": {"method": "r²SCAN+rVV10", "program": "our DFT code", "energy_above_hull_meV_per_atom": 174, "magnetic_order": "none"}, "notes_on_the_results": {"notes": ["The remaining notes are on the crystal's structure and ground state.", "Its volume ends 7% smaller than in the measured structure from which it began. The calculation leaves out thermal and zero-point expansion."]}, "run_times": {"this_property": ["Our DFT code, r²SCAN+rVV10 single point with density of states (78 atoms, 48 k-points, 336-point k-mesh for the density of states): 3.0 min on 16 vCPUs (AMD EPYC)."]}}